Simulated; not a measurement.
{"formula": "CaLaGa3S7", "space_group": "P2_1", "property": "elastic stiffness", "method": {"name": "r²SCAN, from the stresses under strains of about 1% with the atoms relaxed, at 0 K", "program": "dft", "known_error": "In our tests of r²SCAN on semiconductors and insulators without moments, the bulk modulus was typically 6% from the measured one (167 crystals), and the shear modulus 4%, mostly too high (57)."}, "notes": ["The constants are the independent ones, in Voigt's notation, with x along a and y in the plane of a and b.", "The first three moduli are a polycrystal's, as Hill's means of Reuss's and Voigt's bounds, and they give the sound speeds and the Debye temperature. The hydrostatic bulk modulus is a single crystal's, in the limit of zero pressure. The minimum conductivity is Cahill's estimate of what vibrations alone would carry in the same solid fully disordered, at high temperature, and isn't the crystal's.", "An elastically stable crystal can still have unstable vibrations.", "The remaining notes are on the crystal's structure and ground state.", "The gap in r²SCAN is typically 20 to 30% too narrow, by our tests."], "values": {"bulk_modulus_GPa": 52.8, "shear_modulus_GPa": 22.6, "young_modulus_GPa": 59.4, "poisson_ratio": 0.31, "elastically_stable": true, "elastic_constants_GPa": {"C11": 92.8, "C12": 27.9, "C13": 28.4, "C22": 90.1, "C23": 45.9, "C33": 89.1, "C44": 29.5, "C55": 20.3, "C66": 13.5, "C15": 0.6, "C25": 3.3, "C35": 1.0, "C46": 3.2}, "density_g_per_cm3": 3.54, "hydrostatic_bulk_modulus_GPa": 52.6, "bulk_modulus_bounds_GPa": [52.6, 52.9], "shear_modulus_bounds_GPa": [21.3, 24.0], "universal_anisotropy_index": 0.64, "bulk_over_shear_modulus": 2.33, "young_moduli_along_x_y_z_GPa": [81.1, 64.0, 63.3], "linear_compressibilities_along_x_y_z_per_TPa": [7.2, 5.92, 5.89], "longitudinal_sound_speed_km_per_s": 4.84, "transverse_sound_speed_km_per_s": 2.53, "mean_sound_speed_km_per_s": 2.83, "debye_temperature_K": 292, "minimum_lattice_thermal_conductivity_W_per_m_K": 0.66}, "structure": {"cell": {"a": 6.238, "b": 9.572, "c": 9.63, "beta": 88.98}, "sites": [["Ca", "2a", 0.0386, 0, 0.4218], ["La", "2a", -0.0022, 0.2984, 0.1021], ["Ga", "2a", 0.4534, 0.4969, 0.8986], ["Ga", "2a", 0.4632, 0.7924, 0.5996], ["Ga", "2a", 0.5077, 0.1473, 0.7578], ["S", "2a", 0.184, 0.292, 0.3908], ["S", "2a", 0.1927, 0.0032, 0.1079], ["S", "2a", 0.276, 0.9823, 0.683], ["S", "2a", 0.2497, 0.5739, 0.0856], ["S", "2a", 0.2729, 0.2959, 0.8565], ["S", "2a", 0.2773, 0.7439, 0.4042], ["S", "2a", 0.2954, 0.623, 0.7284]], "relaxed_in": "r²SCAN", "starting_structure": "a calculated one from the Materials Project"}, "ground_state": {"method": "r²SCAN", "program": "dft", "energy_above_hull_meV_per_atom": 13, "magnetic_order": "none"}, "run_times": {"this_property": ["r²SCAN relaxation in a fixed cell for the elastic constants, 9 runs (24 atoms, 45 k-points): from 26 s (3 steps) to 69 s (6 steps) on 16 vCPUs, summing to 7.4 min."]}}